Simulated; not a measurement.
{"formula": "CaPt(PO4)2", "space_group": "P-3", "property": "elastic stiffness", "method": {"name": "r²SCAN, from the stresses under strains of about 1% with the atoms relaxed, at 0 K", "program": "dft", "known_error": "In our tests of r²SCAN on semiconductors and insulators without moments, the bulk modulus was typically 6% from the measured one (167 crystals), and the shear modulus 4%, mostly too high (57)."}, "notes": ["The constants are the independent ones, in Voigt's notation, with x along a and y in the plane of a and b.", "The first three moduli are a polycrystal's, as Hill's means of Reuss's and Voigt's bounds, and they give the sound speeds and the Debye temperature. The hydrostatic bulk modulus is a single crystal's, in the limit of zero pressure. The minimum conductivity is Cahill's estimate of what vibrations alone would carry in the same solid fully disordered, at high temperature, and isn't the crystal's.", "An elastically stable crystal can still have unstable vibrations.", "The values leave out spin–orbit coupling.", "The remaining notes are on the crystal's structure and ground state.", "In our tests on compounds of Rh, Ir, Pd, Pt or Au with oxygen or a halogen, the gap in r²SCAN was typically 30 to 50% narrower than HSE06's, which may itself be too wide."], "structure": {"cell": {"a": 4.709, "c": 7.213}, "sites": [["Ca", "1a", 0, 0, 0], ["Pt", "1b", 0, 0, 0.5], ["P", "2d", "1/3", "2/3", 0.2553], ["O", "2d", "1/3", "2/3", 0.0465], ["O", "6g", 0.0369, 0.3375, 0.3206]], "relaxed_in": "r²SCAN", "starting_structure": "a calculated one from the Alexandria database"}, "values": {"bulk_modulus_GPa": 73.6, "shear_modulus_GPa": 37.5, "young_modulus_GPa": 96.1, "poisson_ratio": 0.28, "elastically_stable": true, "elastic_constants_GPa": {"C11": 134, "C12": 46.4, "C13": 50.7, "C33": 103, "C44": 37.2, "C14": 6.3, "C15": -5.4}, "density_g_per_cm3": 5.1, "hydrostatic_bulk_modulus_GPa": 73.2, "bulk_modulus_bounds_GPa": [73.2, 74.0], "shear_modulus_bounds_GPa": [36.5, 38.5], "universal_anisotropy_index": 0.29, "bulk_over_shear_modulus": 1.97, "young_moduli_along_x_y_z_GPa": [102, 102, 74.4], "linear_compressibilities_along_x_y_z_per_TPa": [3.9, 3.9, 5.88], "longitudinal_sound_speed_km_per_s": 4.92, "transverse_sound_speed_km_per_s": 2.71, "mean_sound_speed_km_per_s": 3.02, "debye_temperature_K": 398, "minimum_lattice_thermal_conductivity_W_per_m_K": 1.1}, "ground_state": {"method": "r²SCAN", "program": "dft", "energy_above_hull_meV_per_atom": 62, "magnetic_order": "none"}, "run_times": {"this_property": ["r²SCAN relaxation in a fixed cell for the elastic constants, 5 runs (12 atoms, 144 k-points): from 6 s (2 steps) to 20 s (6 steps) on 16 vCPUs (AMD EPYC), summing to 75 s."]}}